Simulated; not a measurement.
{"formula": "Sc6Ge2PS3", "space_group": "C2/m", "property": "relaxed structure and formation energy", "method": {"name": "r²SCAN", "program": "dft", "known_error": "On compounds other than oxides and halides in our tests, it missed measured formation enthalpies by 0.06 eV per atom and volumes by 1.6% on average. Its competing phases and elements may have used any of our builds. Put on one zero, their energies agreed within 0.13 meV per atom in nine of ten, but about one magnetic run in fifty ended in another state."}, "notes": ["A learned potential took the relaxation's first steps, and DFT finished it. No distortion of lower symmetry was looked for, except any that an order of spins or orbitals brings, so the crystal may be unstable against one.", "The hull is built from a list of measured and predicted phases of these elements, in the same method. Most of those were relaxed by a learned potential and then loosely by DFT, which in a few left the potential's cell as it was.", "In our tests the cohesive energies of 22 transition metals missed by 0.4 eV per atom on average, and a compound carries its elements' errors in proportion.", "The states at the Fermi level are averaged over about 0.1 eV.", "A label such as Sc1 counts that element's sites, in the structure's order.", "Our list of phases has no other structure of this formula, so none was compared."], "values": {"formation_energy_eV_per_atom": -1.676, "energy_above_hull_meV_per_atom": 11, "cohesive_energy_eV_per_atom": 5.36, "band_gap_eV": 0.0, "states_at_fermi_level_per_eV_per_atom": 0.2, "unenhanced_sommerfeld_coefficient_mJ_per_K2_per_mol_of_atoms": 0.48, "density_g_per_cm3": 3.93, "volume_Å3_per_atom": 19.1, "magnetic_order": "none", "dimensions_of_bonding": 3, "is_polar": false, "nearest_neighbours_Å": {"Sc–P": 2.63, "Sc–Ge": 2.65, "Sc–S": 2.66}, "neighbours": {"Sc1": "1 P at 2.63 Å, 2 Ge at 2.66 Å and 3 S (2 at 2.67 and 1 at 2.73 Å) [ScPS₃, with angles of 89, 90 and 179°]", "Sc2": "3 S (1 at 2.66 and 2 at 2.68 Å) and 3 Ge at 2.68 Å", "Sc3": "2 P at 2.64 Å, 1 Ge at 2.65 Å, 3 S (1 at 2.68 and 2 at 2.71 Å) and 12 Sc at 3.69 to 3.90 Å", "Ge": "6 Sc (1 at 2.65, 2 at 2.66 and 3 at 2.68 Å) [octahedron]", "P": "6 Sc (2 at 2.63 and 4 at 2.64 Å) [PSc₆ octahedron]", "S1 and S2": "6 Sc at 2.66 to 2.73 Å [SSc₆ octahedron]"}, "shortest_distances_of_other_pairs_Å": {"Ge–Ge": 3.77}, "lowest_mixture_of_other_formulas": [{"formula": "Sc3GeS2", "space_group": "Immm", "share_of_atoms": 0.625, "formation_energy_eV_per_atom": -1.76, "structure_is_from": "Alexandria"}, {"formula": "Sc3P2S", "space_group": "Immm", "share_of_atoms": 0.25, "formation_energy_eV_per_atom": -1.899, "structure_is_from": "OQMD"}, {"formula": "ScGe", "space_group": "Cmcm", "share_of_atoms": 0.125, "formation_energy_eV_per_atom": -0.895, "structure_is_from": "the Materials Project"}], "energy_above_that_mixture_meV_per_atom": 11}, "structure": {"cell": {"a": 16.5, "b": 3.769, "c": 7.584, "beta": 103.65}, "sites": [["Sc", "4i", 0.1643, 0, 0.0839], ["Sc", "4i", 0.1657, 0, 0.5831], ["Sc", "4i", 0.4983, 0, 0.756], ["Ge", "4i", 0.3331, 0, 0.6667], ["P", "2a", 0, 0, 0], ["S", "2c", 0, 0, 0.5], ["S", "4i", 0.3345, 0, 0.1653]], "relaxed_in": "r²SCAN", "before_relaxation": {"source": "a calculated one from the Alexandria database", "space_group": "C2/m", "cell": {"a": 16.511, "b": 3.769, "c": 7.592, "beta": 103.75}, "sites": [["Sc", "4i", 0.1642, 0, 0.0821], ["Sc", "4i", 0.1647, 0, 0.5854], ["Sc", "4i", 0.4987, 0, 0.7562], ["Ge", "4i", 0.3327, 0, 0.6657], ["P", "2a", 0, 0, 0], ["S", "2c", 0, 0, 0.5], ["S", "4i", 0.3344, 0, 0.1651]]}}, "notes_on_the_results": {"notes": ["Through its 1 P and 3 S, Sc1 shares edges with 5 Sc, and corners with 10 Sc (Sc–P/S–Sc 89 to 180°). Through its 3 S, Sc2 shares edges with 3 Sc, and corners with 9 Sc (Sc–S–Sc 89 to 180°). Through its 2 P and 3 S, Sc3 shares edges with 8 Sc, and corners with 9 Sc (Sc–P/S–Sc 89 to 180°). That count leaves out Ge.", "The formation energy is relative to hcp Sc (ferromagnetic in r²SCAN, unlike the real metal; the moments lower that metal by about 40 meV per Sc atom), diamond Ge, black P (measured enthalpies usually start from red P or else from white P, which lies higher) and orthorhombic S₈.", "No lower state came from starting with parallel spins."]}, "run_times": {"relaxation_and_ground_state": ["The learned potential PET-MAD, first guess at the structure, which DFT may not use (12 atoms): 12 s on 4 vCPUs (AMD EPYC).", "r²SCAN single point, 2 runs (12 atoms): 15 s (160 k-points, light settings) and 17 s (36 k-points, spin-polarised) on 4 vCPUs (AMD EPYC).", "r²SCAN single point, 3 runs (12 atoms): from 10 s (160 k-points, spin-polarised, light settings) to 13 s (450 k-points) on 16 vCPUs (AMD EPYC), summing to 34 s.", "r²SCAN relaxation (12 atoms, 200 k-points, 5 steps): 16 s on 16 vCPUs (AMD EPYC).", "r²SCAN single point with band energies (12 atoms, 240 k-points, bands at 282 k-points): 19 s on 16 vCPUs (AMD EPYC).", "Together these used 21 vCPU-minutes."]}}